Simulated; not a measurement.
{"formula": "HgMn(SeCN)4", "space_group": "I-4", "property": "magnetocrystalline anisotropy and orbital moments", "method": {"name": "r²SCAN with spin–orbit coupling, in the projected form, by second variation", "program": "dft", "known_error": "On insulators with first-row d³ or high-spin d⁵ ions in our tests, it missed the measured anisotropy by up to 0.35 meV per magnetic atom. On eight of those in the DFT code, second variation missed by up to 0.13 meV, which was half of that crystal's measured value, and gave the wrong sign for one with a tiny anisotropy. r²SCAN has no unique form for spins that can tilt. On 60 random magnets with small cells, in the DFT code but with older PAW data and coarser k-meshes, the spin–orbit part in its multicollinear form, which we trust less, differed from the projected form's by a median of 21%, and had the other sign for 6. In the projected form, second variation came within 10% of self-consistent runs for 56 of the 58 of those that had both."}, "notes": ["The anisotropy is for 0 K, and includes the dipolar energy.", "The remaining notes are on the crystal's structure and ground state.", "r²SCAN can choose the wrong magnetic order, or give one to a crystal that really has none."], "caution": "The crystal's structure or ground state is in some doubt; see the notes after the results.", "values": {"anisotropy_constant_MJ_per_m3": 0.013, "anisotropy_energy_meV_per_magnetic_atom": 0.026, "easy_axis": "c", "hard_axis": "[1 −0.91 0]", "direction_is_clear_of_the_known_error": false}, "structure": {"cell": {"a": 11.47, "c": 4.817}, "sites": [["Hg", "2a", 0, 0, 0], ["Mn", "2c", 0, 0.5, 0.25], ["C", "8g", 0.0728, 0.2792, 0.885], ["N", "8g", 0.0448, 0.361, 0.0123], ["Se", "8g", 0.1184, 0.1555, 0.6852]], "relaxed_in": "r²SCAN", "starting_structure": "a measured one from the Crystallography Open Database"}, "ground_state": {"method": "r²SCAN", "program": "dft", "energy_above_hull_meV_per_atom": 329, "magnetic_order": "antiferromagnetic"}, "notes_on_the_results": {"notes": ["In the calculated order, spins are parallel out to 4.82 Å, and opposed in half of the Mn–Mn pairs at 8.46 Å and in none at 9.63 Å. The real crystal's pattern can be another.", "Spin–orbit coupling is added to the collinear state by second variation. In r²SCAN the spin moments within atomic spheres are Mn ±3.92 μB. Without spin–orbit coupling, and on a rough k-mesh, the gap is about 2.4 eV.", "The easiest direction comes out as c. Spins along [0.91 1 0] cost 0.0264 meV per magnetic atom more, and along [1 −0.91 0], the hardest, 0.0551. The barrier between the first two is K = 0.0134 MJ/m³. K is less than semilocal functionals usually miss by in an insulator, so which direction is easier isn't settled. The order has less symmetry than the crystal, and this is for the domain whose spins are reversed by the shortest step along [1 −1 1] and kept by that along [111].", "In meV per magnetic atom, the energy along [0.91 1 0] less that along c is made of +0.0020 from spin–orbit coupling in second variation and +0.0244 from the dipolar fields between the atoms (without a sample's shape). Half the change in each element's spin–orbit energy is Hg −0.0034, Mn +0.0035, C −0.0002, N +0.0002, Se +0.0018. That splits what two elements cause together equally between them, and would add up to the first part if second order were exact.", "Orbital moments projected on orthogonalised (Löwdin) atomic orbitals are all under 0.002 μB.", "The dipolar part is summed over the spin density of the run without spin–orbit coupling. It leaves out each atom's field on itself, taking an atom to be all the points that lie nearest to it. With touching spheres as the atoms, it would be +0.0264 meV per magnetic atom, in place of +0.0244.", "In its projected form, r²SCAN sees the spin density only along the direction that is being tested, so a tilt of the spins away from that direction has no exchange field.", "The finest k-mesh has 200 points, with a smearing of 0.05 eV. The directions are compared by their free energies at that smearing. The PAW data and the cutoff, of 561 eV, are the defaults of the DFT code.", "The remaining notes are on the crystal's structure and ground state.", "Its volume ends 5% larger than in the measured structure from which it began, which is beyond the usual error.", "Without a U, the gap in r²SCAN of a compound with moments on an open d shell can be several times too narrow."]}, "run_times": {"this_property": ["r²SCAN single point (28 atoms, 25 k-points, spin-polarised): 26 s on 8 vCPUs (Intel Xeon).", "NumPy and SciPy, dipolar sum over the spin density: 15 s on 8 vCPUs (Intel Xeon).", "r²SCAN single point with force-theorem magnetic anisotropy, continued from the converged state, 2 runs (28 atoms, 25 k-points, spin-polarised): 2.0 min and 6.8 min (200-point k-mesh for the non-self-consistent bands) on 8 vCPUs (Intel Xeon).", "Together these used 76 vCPU-minutes."]}}